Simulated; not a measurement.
{"fragment": "F", "formula": "F", "covered_by": "F*, 15 in the cell, or 15.4 a nm²", "face": "CsCl-type RuSi(110)", "about": "Part of a network of reactions for the thermal atomic layer deposition of RuSi on itself. The slab was cut from the crystal at rev-vdW-DF2's lattice (a = 2.931 Å), and is 6.3 Å thick, with its lowest 50% of atoms held and Ru and Si outermost. In rev-vdW-DF2 it had the lowest surface energy of 8 endings of 5 low-index faces that aren't polar, each in its smallest cell, at chemical potentials midway between those of the film's equilibria with its two neighbouring solids. In rev-vdW-DF2's tests of this slab with Cl, CO and an adatom, a finer k-mesh than the energies' moved an energy of adsorption by up to 0.03 eV (1.5%), a wider cell (where the site was the same) by 0.02 eV (1.1%), and more held layers by 0.04 eV (2.2%), where the percentages are of those energies' mean size. The film is taken to be this form of the crystal, though it may grow in another, or be amorphous.", "method": "Plane-wave PAW DFT in our DFT code. rev-vdW-DF2 made the structures and vibrations, from starts that learned potentials proposed, and r²SCAN+rVV10, optB88-vdW and RPBE are single points on those structures. optB88-vdW is close kin to rev-vdW-DF2, so their agreement shows little. RPBE has no dispersion, so it binds large fragments too weakly, to the slab and to each other. A star marks what is adsorbed. Energies are electronic, with no zero-point energy unless they say so. PET-MAD ran with D3 dispersion. The slab is Ru32Si32, with its lowest 32 atoms held, in a cell of 0.97 nm² by 22.5 Å, with a dipole correction. Its k-mesh is 2×2 shifted for structures and 3×3 for energies, which are extrapolated from a Gaussian smearing of 0.2 eV. Each energy had a search for lower electronic states. rev-vdW-DF2's also tested for a magnet, and the other methods have spin only where it found one. In a bond or a structure the slab's atoms are marked (s) and the layer's (l), and z is from the slab's highest atom under the layer alone. Atoms count as bonded within 1.22 times the sum of their covalent radii plus 0.1 Å, and hollows of different stacking aren't told apart. Wavenumbers are with the slab held still, so by the reduced mass the stretch of a bond to one of its atoms is too low, by up to about half where that atom is much the lighter. The layer is held still too, so the stretch of a heavy atom's bond to one of its light atoms can be several times too low. The layer's copies are spectators, and whatever the equation names is added to them. Every structure has that same count, which stay whole on the slab but are arranged anew, and its energy is taken against the layer alone, as its own search arranged it, which needn't be the lowest way. What is added can squeeze the spectators into the rest of a small cell, which can cost more than on a wide face at this coverage. Only a metal atom that is added, bare or in a complex, may bond to spectators, and not if one of its ligands is their like. Any other bond to one counts as another species, and so as another step. Whether such a layer would form, or last at a process's temperature, isn't tested here.", "the_layer_alone_in_rev-vdW-DF2": {"copies_by_their_bonds": {"F to 1 Si": 9, "F to 1 Ru and 1 Si": 6}, "it_rebuilds_the_face": "It moves atoms of the slab by up to about 1.8 Å."}, "known_errors": ["Against 9 binding energies of H, O and small molecules on Ru, Rh and Ir, derived from measurements, the mean absolute error was 0.33 eV (29% of the mean size) in rev-vdW-DF2, 0.49 (43%) in r²SCAN+rVV10, 0.33 (29%) in optB88-vdW and 0.29 (25%) in RPBE. In rev-vdW-DF2, all of them were too strong. RPBE's error is mostly that of NH₃ and two alkanes, which it binds too weakly or not at all. In rev-vdW-DF2, 7 differences between them of over 0.2 eV (0.61 on average) were 25% off, and 100% had the right sign. So rev-vdW-DF2 missed our pass mark (0.2 eV and 25%, with differences under 50% off and 85% right in sign). Trends between faces are barely tested. No measured case had a halogen, a precursor or a large ligand, or was on Mo or a compound.", "That check is of clean faces. Among spectators only two values were checked, water's binding among O on Ru and CO's barrier to burning among O on Rh (with 0.44 of a layer, against the measured 0.5), and the mean absolute error was 0.18 eV (20% of the mean size) in rev-vdW-DF2, 0.33 (37%) in r²SCAN+rVV10, 0.18 (21%) in optB88-vdW and 0.27 (30%) in RPBE. These are too few for a pass.", "A lower arrangement may exist. A fragment that is no step's reactant has seldom had such a start.", "Of 161 random states and tops on covered faces, a search twice as long from another seed found one lower by over 0.1 eV for 29 (18%), by 1.12 eV at most, and only a higher one for 25. It found one for 1 of the 2 that had none.", "In 14 random cases with no spin in the narrower cells, VASP's r²SCAN+rVV10 gave the saddles' heights over their two ends within 0.008 eV of this program's on average (1.0% of their mean size), and 0.04 eV at worst."], "search": "The learned potential PET-MAD relaxed 120 starts, and then 128 changes to the lowest. Some were set aside, as one of the slab's atoms left its site (41 starts). Another learned potential relaxed the lowest again. DFT relaxed 6 of the proposed structures.", "reaction": "F(g) → F*", "its_energy_eV": {"covered": {"rev-vdW-DF2": -3.98, "r²SCAN+rVV10": -4.03, "optB88-vdW": -3.98, "RPBE": -3.29, "range": "0.74 eV, 19% of their mean size (0.05 eV without RPBE)", "signs": "agree"}, "clean": {"rev-vdW-DF2": -4.7, "r²SCAN+rVV10": -4.51, "optB88-vdW": -4.8, "RPBE": -4.31}}, "rise_from_the_clean_face_eV": {"rev-vdW-DF2": 0.72, "r²SCAN+rVV10": 0.48, "optB88-vdW": 0.82, "RPBE": 1.02, "range": "0.54 eV, 71% of their mean size (0.34 eV without RPBE)", "signs": "agree"}, "in_rev-vdW-DF2": {"bonded": "F to 1 Ru and 1 Si", "bonded_on_the_clean_face": "F to 1 Si", "bonds_to_the_slab_Å": {"F1–Si(s)": [1.66], "F1–Ru(s)": [2.37]}, "bader_charge_e": -0.84, "work_function_eV": {"the_layer_alone": 6.9, "with_it": 6.93}, "wavenumbers_cm-1": "207 256 551", "to_the_nearest_spectators_Å": ["F1–F(l) 2.45", "F1–F(l) 2.53", "F1–F(l) 2.68"], "structure_Å": "F1 0.00 0.00 -0.02; Si(s) 1.22 -1.10 0.21; Ru(s) -1.56 -0.38 -1.76; F(l) 2.38 -0.01 0.58; F(l) 0.89 -1.66 1.66; F(l) -2.07 1.67 0.26"}, "doubts": ["Some of these results are doubtful; see the notes after them."], "notes_on_the_results": {"doubts": ["F*, with the layer, moves an atom of the slab by about 2.1 Å, so it doesn't simply lie on the face as that was cut.", "In rev-vdW-DF2 1 of 6 starts of F* didn't stay as they were. The lowest of those moved an atom of the surface by 2.6 Å, 0.36 eV below the given state, which may be short-lived.", "The layer itself may not last. In rev-vdW-DF2 a structure of it in which one of the slab's atoms left its site lay 0.25 eV lower, and was set aside."]}, "run_times": ["a search for a fragment's layers with the learned potential PET-MAD (84 atoms): 1,757 s on 16 vCPUs (AMD EPYC).", "anneals by molecular dynamics, and relaxations with a learned potential, and not DFT, 2 runs (79 to 80 atoms): 112 to 119 s each on one shared H100.", "relaxations with a learned potential, and not DFT, 3 runs (79 to 80 atoms): 2 to 3 s each on one shared H100.", "rev-vdW-DF2 relaxation of a slab in our DFT code, 13 runs (79 to 80 atoms): 22 to 213 s each on 16 vCPUs (AMD EPYC, Intel Xeon).", "rev-vdW-DF2 single point on a slab in our DFT code, with a search for lower electronic states, 7 runs (79 to 80 atoms): 18 to 413 s each on 16 vCPUs (AMD EPYC, Intel Xeon).", "a search for a fragment's poses with the learned potential PET-MAD (65 atoms): 47 s on 16 vCPUs (AMD EPYC).", "a search for a fragment's poses among spectators with the learned potential PET-MAD (80 atoms): 942 s on 16 vCPUs (AMD EPYC).", "r²SCAN+rVV10 single point on a slab in our DFT code, with a search for lower electronic states, 3 runs (79 to 80 atoms): 108 to 518 s each on 16 vCPUs (AMD EPYC).", "optB88-vdW single point on a slab in our DFT code, with a search for lower electronic states, 3 runs (79 to 80 atoms): 66 to 273 s each on 16 vCPUs (AMD EPYC, Intel Xeon).", "RPBE single point on a slab in our DFT code, with a search for lower electronic states, 3 runs (79 to 80 atoms): 58 to 218 s each on 16 vCPUs (AMD EPYC, Intel Xeon).", "rev-vdW-DF2 force constants of an adsorbate by finite differences in our DFT code (80 atoms): 58 s on 16 vCPUs (AMD EPYC)."]}